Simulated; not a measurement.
{"formula": "Na6AgF12", "space_group": "R-3", "property": "band gap", "method": {"name": "HSE06, without phonons or spin–orbit coupling", "program": "dft", "known_error": "We have no test on such magnets, and in our tests on 44 magnetic insulators of 3d metals HSE06 missed the measured gap by 0.7 eV on average."}, "notes": ["The least direct gap is taken within one spin.", "HSE06's band edges were sought on its k-mesh, at points where the ground state's bands lie at or near their edges, and where its own levels pointed to a narrower gap. So a place that symmetry doesn't fix is usually taken from those bands, and is only rough.", "Coordinates of k are in the reciprocal axes of the conventional cell.", "The remaining notes are on the crystal's structure and ground state.", "Without a U, r²SCAN can turn an insulating oxide or halide with moments into a metal.", "r²SCAN can give a metal moments that are too large, or that the real one lacks, and can choose the wrong order."], "caution": "The crystal's structure or ground state is in some doubt; see the notes after the results.", "structure": {"cell": {"a": 9.932, "c": 9.17}, "sites": [["Na", "18f", 0.0823, 0.2753, 0.6548], ["Ag", "3a", 0, 0, 0], ["F", "18f", 0.081, 0.2482, 0.3905], ["F", "18f", 0.0425, 0.1989, 0.8885]], "relaxed_in": "r²SCAN", "starting_structure": "a calculated one from the Alexandria database"}, "values": {"band_gap_eV": 1.9, "gap_type": "between opposite spins", "valence_top_at": "zone-boundary point k = (0.5, 0.5, 0)", "conduction_bottom_at": "zone-boundary point k = (0, 1, 0.5)", "least_direct_gap_eV": 3.17, "least_direct_gap_at": "near k = (0.89, −0.78, 0.33)"}, "ground_state": {"method": "r²SCAN", "program": "dft", "energy_above_hull_meV_per_atom": 44, "band_gap_eV": 0.0, "magnetic_order": "ferromagnetic", "kind_of_order_is_decided_in_this_method": false}, "notes_on_the_results": {"notes": ["The valence top is in the majority spin, and the conduction bottom in the other.", "The structure was relaxed as a metal's, since r²SCAN leaves it no gap.", "The remaining notes are on the crystal's structure and ground state.", "The magnetic order is undecided, since the lowest states are too close to rank with confidence."]}, "run_times": {"this_property": ["HSE06 single point with band energies (19 atoms, 81 k-points, bands at 3 k-points, spin-polarised): 1.9 min on 16 vCPUs (Intel Xeon)."]}}